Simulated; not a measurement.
{"formula": "Rb2K3InI6", "space_group": "C2/m", "property": "Bader charges", "method": {"name": "r²SCAN+rVV10, with Bader's analysis of the density", "program": "our DFT code", "known_error": "In our tests on over 100 crystals, our DFT code's and VASP's mean charges of an element differed by 0.01 e in the median, and by about 0.3 e at most, in perchlorates, where our DFT code's match a calculation with all the electrons."}, "notes": ["Sites are numbered by element in the order of the structure's list, and are given only where an element's atoms differ by 0.05 e or more.", "A Bader charge is not an oxidation state: in a salt it's usually smaller, and in an alloy it also counts how the atoms share the space.", "Our own script averages the atoms' charges, and gives any maximum of the density on a bond between two like atoms of a non-metal or metalloid to those atoms.", "The values leave out spin–orbit coupling.", "The remaining notes are on the crystal's structure and ground state.", "The gap of a halide in r²SCAN+rVV10 is typically 25 to 35% too narrow, by our tests."], "structure": {"cell": {"a": 21.891, "b": 5.006, "c": 10.049, "beta": 103.67}, "sites": [["Rb", "4i", 0.3347, 0, 0.1694], ["K", "2a", 0, 0, 0], ["K", "4i", 0.3325, 0, 0.6659], ["In", "2c", 0, 0, 0.5], ["I", "4i", 0.1643, 0, 0.0899], ["I", "4i", 0.1657, 0, 0.5736], ["I", "4i", 0.4964, 0, 0.7465]], "relaxed_in": "r²SCAN+rVV10", "starting_structure": "a calculated one from the Alexandria database"}, "values": {"mean_charges_e": {"Rb": 0.82, "K": 0.83, "In": 0.64, "I": -0.79}, "charges_of_unlike_sites_e": {"I1": -0.82, "I2": -0.79, "I3": -0.77}, "mean_basin_volumes_Å3": {"Rb": 30.0, "K": 23.1, "In": 34.5, "I": 61.5}}, "ground_state": {"method": "r²SCAN+rVV10", "program": "our DFT code", "energy_above_hull_meV_per_atom": 16, "magnetic_order": "none"}, "run_times": {"this_property": ["Our DFT code, r²SCAN+rVV10 single point with Bader charges (12 atoms, 80 k-points): 20 s on 16 vCPUs (Intel Xeon)."]}}